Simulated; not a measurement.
{"material": "amorphous Al₆₈Ti₁₉Ba₁₃ oxide", "family": "amorphous high-κ oxides", "design": {"base": "Al", "second": "Ba", "second_percent": 13, "third": "Ti", "third_percent": 19, "fourth": null, "fourth_percent": 0, "nitrogen": 0}, "nominal_atomic_percent": {"Al": 26.88, "Ba": 5.14, "O": 60.47, "Ti": 7.51}, "method": "One cell of this glass, which learned potentials quenched from the melt and DFT then relaxed. One cell's values scatter about the glass's. Springs kept the hot anions from pairing. So fast a quench leaves more disorder than a real glass has, and the composition may really crystallise or unmix. VASP then calculated the cells in r²SCAN+rVV10 at one k-point, without spin. A learned potential proposes how the ions follow a strain or a field, and directions in which it slides are pinned. That can leave one cell's modulus a fifth too high. The moduli are Voigt's averages, an upper bound. Neighbours are counted within 1.32 times the cation's usual distance to its three nearest anions, and their means are over the cations. The mean bond length averages each kind of bond's median. The formation energy is from the elements' crystals and molecules, with no correction. The electrons' responses are plain r²SCAN's. The spectrum is of independent electrons on a finer mesh, with the empty bands raised by HSE06's shift. Tauc's line is fitted where α is 30,000 to 200,000 per cm, and no gap is given where it ends well below the cells' lowest transitions. The index is at 633 nm, from ε∞ in a finite field, with that spectrum's dispersion.", "check_against_measurements": {"summary": "Against measurements on dense films and bulk glasses of oxides and oxynitrides, this method's mean error, and its root-mean-square error in a change, were: density 1% low and 5% (45 cases); Young's modulus 18% low and 21% (29 cases); index 1% high and 3% (34 cases); dielectric constant κ 3% low and 37% (76 cases); Tauc gap 13% low and 23% (31 cases, and 1 with no value). Over amorphous materials of all sorts, they were 1% high and 2% for 50 bond lengths, and 1% high and 13% for 53 coordination numbers. No formation energy or thermal conductivity was compared.", "properties": {"density": {"bar": "met", "least_change_taken_as_resolved": "12%"}, "Young's modulus": {"bar": "missed, with an error in a change of 21% (23% among films), against a bar of 11% and 64% for predicting no change", "least_change_taken_as_resolved": "26%"}, "refractive index": {"bar": "missed, with an error in a change of 4.1% among films, against a bar of 3.5% and 19% for predicting no change", "least_change_taken_as_resolved": "7%"}, "dielectric constant κ": {"bar": "missed, with an error in a change of 37% (45% among films), against a bar of 15% and 90% for predicting no change", "least_change_taken_as_resolved": "57%"}, "Tauc gap": {"bar": "missed, with an error in a change of 23%, against a bar of 9% and 39% for predicting no change", "least_change_taken_as_resolved": "26%"}, "mean bond length": {"bar": "missed, with an error in a change of 2.7% among films, against a bar of 2% and 22% for predicting no change", "least_change_taken_as_resolved": "4%"}, "mean coordination number": {"bar": "missed, with an error in a change of 13% (15% among films), against a bar of 10% and 69% for predicting no change", "least_change_taken_as_resolved": "17%"}}}, "atoms_in_the_cell": {"Al": 26, "Ba": 5, "O": 58, "Ti": 7}, "density_g_per_cm3": 3.699, "youngs_modulus_gpa": 111.62, "mean_coordination": 5.132, "mean_bond_length_angstrom": 2.045, "formation_energy_ev_per_atom": -3.258, "static_dielectric_constant": 10.683, "refractive_index": 1.809, "tauc_gap_ev": 4.653, "bulk_modulus_gpa": 93.548, "shear_modulus_gpa": 42.893, "electronic_dielectric_constant": 3.186, "hse06_gap_between_levels_at_gamma_ev": 4.374, "failures": [], "structure_from_the_learned_potential": {"cubic_cell_side_angstrom": 10.61, "positions_angstrom": {"Al": [[5.317, 5.606, 1.644], [9.858, 0.258, 5.537], [6.793, 7.388, 6.771], [5.888, 4.145, 7.136], [3.8, 6.61, 6.761], [10.568, 3.992, 4.504], [2.597, 6.905, 1.089], [9.06, 8.585, 7.36], [7.746, 5.596, 5.081], [3.046, 9.713, 0.091], [0.089, 9.673, 9.814], [1.338, 7.552, 8.645], [6.604, 0.537, 2.789], [7.466, 3.134, 9.038], [9.515, 1.76, 3.197], [8.637, 9.021, 4.048], [10.17, 7.669, 1.539], [8.887, 2.468, 6.611], [4.468, 4.834, 9.456], [1.587, 4.87, 9.377], [7.137, 0.299, 7.638], [2.941, 5.05, 3.717], [5.48, 3.422, 3.843], [4.857, 1.494, 5.525], [7.821, 3.771, 2.471], [6.078, 8.025, 3.695]], "Ba": [[5.019, 1.792, 0.19], [3.528, 9.9, 7.374], [6.337, 8.429, 0.012], [1.523, 3.288, 1.589], [0.932, 7.419, 4.665]], "O": [[7.115, 4.324, 4.088], [10.082, 1.275, 1.495], [4.304, 5.164, 7.686], [4.931, 10.594, 2.22], [1.734, 9.501, 3.272], [9.946, 3.494, 7.516], [2.009, 4.073, 7.828], [6.093, 7.022, 2.312], [3.54, 0.41, 4.582], [5.05, 3.364, 5.79], [7.269, 0.09, 1.036], [3.246, 5.642, 5.367], [1.073, 6.934, 1.865], [7.807, 1.943, 2.591], [9.404, 7.843, 3.084], [7.393, 9.097, 7.73], [2.199, 6.549, 9.93], [5.747, 3.674, 8.968], [4.425, 10.159, 9.79], [9.444, 9.066, 5.698], [5.832, 1.676, 4.038], [1.417, 3.223, 5.404], [7.178, 1.283, 9.12], [9.675, 3.558, 2.997], [5.849, 3.936, 2.062], [2.37, 7.54, 7.214], [5.163, 5.985, 10.545], [0.217, 4.492, 10.454], [9.466, 5.154, 5.452], [4.403, 8.407, 4.094], [3.547, 5.79, 2.184], [1.198, 5.01, 3.7], [3.695, 3.496, 3.634], [10.416, 8.607, 8.423], [3.415, 8.477, 1.272], [7.391, 3.117, 7.189], [9.335, 7.063, 0.111], [8.698, 0.712, 6.832], [5.708, 0.534, 6.692], [8.183, 2.961, 0.061], [8.185, 5.18, 1.509], [5.102, 7.744, 6.956], [0.376, 5.998, 8.261], [8.27, 4.903, 8.993], [0.954, 0.244, 5.981], [7.008, 9.567, 3.606], [2.253, 0.426, 1.041], [1.811, 9.226, 9.527], [7.248, 7.382, 4.911], [3.069, 4.041, 10.162], [9.489, 0.0, 3.778], [1.015, 1.482, 3.409], [10.602, 9.314, 0.95], [9.637, 2.194, 5.053], [3.245, 1.889, 6.476], [9.64, 0.387, 9.632], [6.652, 5.575, 6.488], [8.536, 6.939, 7.206]], "Ti": [[9.139, 5.248, 0.028], [1.946, 1.391, 5.038], [8.563, 1.157, 0.279], [3.646, 9.69, 3.124], [2.934, 3.762, 6.424], [9.513, 5.232, 7.558], [0.835, 10.604, 2.112]]}}, "structure_relaxed_by_dft": {"cubic_cell_side_angstrom": 10.597, "positions_angstrom": {"Al": [[5.317, 5.596, 1.643], [9.848, 0.253, 5.532], [6.784, 7.389, 6.768], [5.879, 4.149, 7.125], [3.796, 6.606, 6.742], [10.55, 3.98, 4.488], [2.601, 6.889, 1.089], [9.057, 8.566, 7.358], [7.74, 5.597, 5.07], [3.051, 9.696, 0.097], [0.089, 9.655, 9.806], [1.346, 7.543, 8.638], [6.589, 0.543, 2.787], [7.461, 3.142, 9.032], [9.499, 1.761, 3.186], [8.621, 9.003, 4.052], [10.157, 7.651, 1.539], [8.876, 2.471, 6.595], [4.461, 4.838, 9.442], [1.585, 4.865, 9.368], [7.132, 0.296, 7.641], [2.941, 5.027, 3.705], [5.48, 3.416, 3.837], [4.856, 1.495, 5.523], [7.809, 3.77, 2.451], [6.067, 8.026, 3.699]], "Ba": [[4.995, 1.801, 0.176], [3.506, 9.896, 7.359], [6.343, 8.42, 0.018], [1.53, 3.258, 1.568], [0.921, 7.386, 4.657]], "O": [[7.105, 4.323, 4.078], [10.065, 1.266, 1.493], [4.293, 5.163, 7.673], [4.914, 10.596, 2.216], [1.723, 9.49, 3.285], [9.942, 3.484, 7.509], [1.996, 4.06, 7.824], [6.075, 7.009, 2.327], [3.541, 0.424, 4.583], [5.047, 3.361, 5.78], [7.257, 0.087, 1.037], [3.258, 5.627, 5.348], [1.076, 6.925, 1.861], [7.793, 1.94, 2.583], [9.387, 7.825, 3.081], [7.393, 9.084, 7.731], [2.215, 6.536, 9.916], [5.743, 3.683, 8.949], [4.427, 10.146, 9.774], [9.431, 9.054, 5.695], [5.828, 1.671, 4.038], [1.42, 3.219, 5.396], [7.175, 1.295, 9.115], [9.655, 3.563, 2.976], [5.844, 3.922, 2.052], [2.36, 7.523, 7.193], [5.167, 5.98, 10.532], [0.214, 4.479, 10.441], [9.457, 5.143, 5.444], [4.394, 8.414, 4.098], [3.545, 5.766, 2.175], [1.198, 4.988, 3.686], [3.69, 3.468, 3.632], [10.41, 8.588, 8.418], [3.416, 8.461, 1.281], [7.39, 3.131, 7.176], [9.338, 7.058, 0.095], [8.681, 0.719, 6.815], [5.705, 0.535, 6.695], [8.176, 2.97, 0.073], [8.159, 5.199, 1.505], [5.094, 7.744, 6.956], [0.378, 5.99, 8.261], [8.261, 4.894, 8.985], [0.955, 0.262, 5.974], [7.0, 9.562, 3.6], [2.241, 0.409, 1.044], [1.811, 9.2, 9.533], [7.249, 7.39, 4.91], [3.071, 4.029, 10.148], [9.479, 10.596, 3.775], [0.995, 1.486, 3.406], [10.575, 9.301, 0.955], [9.627, 2.206, 5.036], [3.25, 1.893, 6.481], [9.626, 0.38, 9.621], [6.638, 5.578, 6.47], [8.532, 6.922, 7.196]], "Ti": [[9.13, 5.244, 0.034], [1.946, 1.398, 5.02], [8.542, 1.155, 0.277], [3.633, 9.686, 3.116], [2.932, 3.757, 6.423], [9.506, 5.225, 7.553], [0.82, 10.582, 2.119]]}}, "run_times": ["melt and quench on the learned potential PET-MAD-S 1.6 (with VASP's single points, to correct its pressure), 6 runs (96 to 104 atoms): 2,881 to 5,459 s each on 4 vCPUs (AMD EPYC, Intel Xeon).", "r²SCAN+rVV10 relaxation in VASP, 6 runs (96 to 104 atoms): 477 to 2,025 s each on 16 vCPUs (AMD EPYC, Intel Xeon).", "r²SCAN response to a field in VASP, 4 runs (96 to 99 atoms): 684 to 1,458 s each on 16 vCPUs (AMD EPYC, Intel Xeon).", "r²SCAN+rVV10 force constants in VASP, 4 runs (96 to 99 atoms): 501 to 842 s each on 16 vCPUs (AMD EPYC, Intel Xeon).", "r²SCAN+rVV10 elastic constants in VASP, 5 runs (96 to 104 atoms): 812 to 1,211 s each on 16 vCPUs (AMD EPYC, Intel Xeon).", "HSE06 levels in VASP, 4 runs (96 to 99 atoms): 160 to 189 s each on 16 vCPUs (AMD EPYC).", "r²SCAN optical spectrum in VASP, 4 runs (96 to 99 atoms): 355 to 520 s each on 16 vCPUs (AMD EPYC).", "r²SCAN+rVV10 elastic constants in VASP, with no result: 829 s on 16 vCPUs (Intel Xeon)."]}